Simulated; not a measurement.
{"formula": "BaTiO3", "space_group": "P4mm", "property": "a dopant's or impurity's charge states, levels and formation energy", "of": {"defect": "As on Ti's site"}, "series": ["Guests on Ti's site in BaTiO3 (P4mm)", "As on Ti's site in different crystals"], "results": {"r²SCAN": {"method": {"name": "r²SCAN supercell at one k-point, searched from several starting structures in PBEsol, corrected for its size, and set against HSE06's band edges, with the energies of the states that are stable or nearly so from a larger supercell of 130 atoms", "program": "VASP 6.6.1 for the supercells and the alignment of the band edges, and our DFT code for the host's permittivities, gap in HSE06 and competing phases, with our own scripts for the search, the relaxations and the size correction", "known_error": "As it's run here, 16 levels of single donors were 0.12 eV from measured ones on average, or 39% of their mean depth. It gave no value for 4 more, which may be the harder ones. The tests of the method as it's run here weren't blind: the calculation, and our rules for which values count, were refined after results on those cases had been seen, though nothing was fitted to them. With earlier builds and no larger supercell, a blind test missed our pass mark on 20 donors, whose depths were 0.15 eV from measured ones on average (75% of the mean depth). Formation energies were checked only for 8 interstitial 3d metals in Si, and were 0.43 eV (16%) from measured ones on average, and mostly too low.", "formation_energies": "They are VASP's, all raised by 0.06 eV, which is our DFT code's difference from it on single points at a charge of +1, each with its own elements. That is because VASP's PAW files here are lighter."}, "values": {"host_band_gap_in_HSE06_eV": 3.31, "stable_charges": [1, -1], "transition_levels": [{"charges": "+1/-1", "above_valence_band_eV": 2.53, "below_conduction_band_eV": 0.78}], "formation_energy_with_fermi_level_at_valence_band_top_eV": {"+1": -0.88, "0": 2.08, "-1": 4.18}, "formation_energy_with_fermi_level_in_mid_gap_eV": 0.78, "growth_for_these_energies": {"favours_the_defect": "most", "chemical_potentials_from_elements_at_0_K_eV": {"As": 0.0, "Ti": -5.33}, "in_equilibrium_with": ["elemental As", "solid Ba₃(AsO₄)₂ from the Materials Project", "solid Ba₄Ti₁₃O₃₀ from the Materials Project"]}}, "bader_charges": {"method": "Bader's partition of r²SCAN's density in our DFT code, on VASP's structures and spins, in units of e. They are usually much smaller than formal charges.", "by_the_cell's_charge": {"+1": {"guest": 2.78, "atom_that_it_replaces": 2.3, "nearest_neighbours": [{"element": "O", "count": 5, "mean_charge": -1.32, "in_the_perfect_crystal": -1.3}]}, "−1": {"guest": 1.8, "atom_that_it_replaces": 2.3, "nearest_neighbours": [{"element": "O", "count": 3, "mean_charge": -1.32, "in_the_perfect_crystal": -1.29}]}}}, "second_code": {"method": "Our DFT code repeated the stable states in r²SCAN as single points on VASP's structures and spins, with its own PAW files and its own energies of the elements. It then searched each for a lower electronic state, with the spin free and the atoms held. The structures, the band edges, any change in a larger supercell and any hydrogen-like estimate are taken from the first calculation, so those aren't checked.", "levels_above_valence_band": {"(+1/−1)": {"VASP_eV": 2.53, "dft_eV": 2.54, "difference_as_percent_of_the_gap": 0.4}}, "formation_energy_from_the_elements_in_mid_gap": {"VASP_eV": 6.04, "dft_eV": 6.11, "difference_as_percent": 1.0}, "search_by_charge": {"+1": "It found no state more than 0.05 eV lower.", "−1": "It found no state more than 0.05 eV lower."}}}, "HSE06": {"method": {"name": "HSE06 supercell at one k-point, with the atoms relaxed from where r²SCAN left them after a search in PBEsol, and corrected for its size, with r²SCAN's changes of energy in a larger supercell of 130 atoms", "program": "Our DFT code, after the semilocal runs in VASP 6.6.1, with our own scripts for the search, the relaxations and the size correction", "known_error": "As it's run here, 19 levels of single donors were 0.10 eV from measured ones on average, or 32% of their mean depth. It gave no value for 1 more, which may be the harder ones. The tests of the method as it's run here weren't blind: the calculation, and our rules for which values count, were refined after results on those cases had been seen, though nothing was fitted to them. With an earlier build of VASP, no larger supercell and the atoms held, a blind test missed our pass mark on 20 donors, whose depths were 0.13 eV from measured ones on average (59% of the mean depth)."}, "values": {"host_band_gap_eV": 3.35, "stable_charges": [1, -1], "transition_levels": [{"charges": "+1/-1", "above_valence_band_eV": 2.46, "below_conduction_band_eV": 0.89}]}}, "DD-RSH-CAM": {"method": {"name": "DD-RSH-CAM supercell at one k-point, with the atoms relaxed from where r²SCAN left them after a search in PBEsol, and corrected for its size, with r²SCAN's changes of energy in a larger supercell of 130 atoms", "program": "Our DFT code, after the semilocal runs in VASP 6.6.1, with our own scripts for the search, the relaxations and the size correction", "known_error": "As it's run here, 20 levels of single donors were 0.15 eV from measured ones on average, or 50% of their mean depth, and mostly too deep. The tests of the method as it's run here weren't blind: the calculation, and our rules for which values count, were refined after results on those cases had been seen, though nothing was fitted to them. With an earlier build of VASP, no larger supercell and the atoms held, a blind test missed our pass mark on 17 donors, whose depths were 0.19 eV from measured ones on average (79% of the mean depth)."}, "values": {"host_band_gap_eV": 4.31, "stable_charges": [1, -1], "transition_levels": [{"charges": "+1/-1", "above_valence_band_eV": 2.98, "below_conduction_band_eV": 1.33}]}}}, "formation_energy_from_the_elements_in_mid_gap": {"about": "The guest comes from its element at 0 K, and any atom that it replaces returns to its own, so no compound limits their chemical potentials. The Fermi level is in the middle of HSE06's gap, and each method has its own lowest charge there. The elements have r²SCAN's structures and magnetic orders in each method, but for weak moments and moves worth under 0.05 eV, and any change that r²SCAN found in a larger supercell is added in each. Unless it's noted otherwise, the r²SCAN and rev-vdW-DF2 values are VASP's, shifted by our DFT code's difference from it on single points in r²SCAN. The HSE06 value comes from the same code and supercells as its levels, with no dispersion forces. The rev-vdW-DF2 value comes from single points in VASP on r²SCAN's structures and spins, at each charge within 0.5 eV of the lowest in r²SCAN. HSE06's and rev-vdW-DF2's formation energies haven't been checked against measurements. HSE06's value rests on elemental Ti, and a hybrid is poorly suited to a metal with partly filled d bands.", "r²SCAN": {"program": "VASP, shifted towards our DFT code", "charge": 1, "energy_eV": 6.11}, "HSE06": {"program": "our DFT code", "charge": 1, "energy_eV": 5.95, "by_charge_with_fermi_level_at_valence_band_top_eV": {"+1": 4.28, "−1": 9.2}}, "rev-vdW-DF2": {"program": "VASP, shifted towards our DFT code", "charge": 1, "energy_eV": 5.98}, "agreement": {"on_the_sign": "they agree", "spread_eV": 0.16, "spread_as_percent_of_the_mean_size": 3}}, "explaining_quantities": {"about": "These are for the first supercell, and the charges that came out stable, except those whose energy is only an estimate. Each functional relaxes from the last one's structure, and stops once it's predicted to gain under 8 meV more (16 in r²SCAN, after its first step), so distances may be a few hundredths of an Å off its own minimum, or still the last one's. One k-point can split bonds that should be equal, by as much as 6% for a soft centre in a narrow gap, and so a splitting of that size doesn't show a real distortion. A guest's move off its site may be false too. Orbitals are Kohn–Sham ones at the supercell's one k-point, which misses the band edges, and count from that functional's own valence-band top with no correction for the cell's charge, so they aren't transition levels. The nearest atoms needn't all be bonded.", "host_band_edges_on_r²SCAN's_structure_with_the_mean_potentials_aligned": {"r²SCAN": {"valence_band_top_eV": 0.0, "conduction_band_bottom_eV": 2.18}, "HSE06": {"valence_band_top_eV": -0.72, "conduction_band_bottom_eV": 2.58}}, "r²SCAN": {"moments_and_shares": "within VASP's atomic spheres", "nearest_atoms_of_the_replaced_atom_Å": {"O": [1.85, 1.99, 1.99, 1.99, 2.0, 2.27]}, "by_charge": {"+1": {"nearest_atoms_Å": {"O": [1.77, 1.82, 1.83, 1.85, 1.86, 2.31]}, "guest_off_its_site_Å": 0.03, "largest_move_of_a_host_atom_Å": 0.18, "the_cell's_moment_μB": 0, "highest_filled_orbital": {"eV": -0.09, "percent_on_the_guest": 0}, "lowest_empty_orbital": {"eV": 2.59, "percent_on_the_guest": 0}}, "-1": {"nearest_atoms_Å": {"O": [1.8, 1.86, 2.05, 2.2, 2.37, 2.55]}, "guest_off_its_site_Å": 0.18, "largest_move_of_a_host_atom_Å": 0.22, "the_cell's_moment_μB": 0, "highest_filled_orbital": {"eV": 0.93, "percent_on_the_guest": 26}, "lowest_empty_orbital": {"eV": 2.72, "percent_on_the_guest": 0}}}}, "HSE06": {"moments_and_shares": "Hirshfeld's and Voronoi's, in our DFT code", "nearest_atoms_of_the_replaced_atom_Å": {"O": [1.8, 1.98, 1.99, 2.0, 2.0]}, "by_charge": {"+1": {"nearest_atoms_Å": {"O": [1.75, 1.79, 1.8, 1.84, 1.85]}, "guest_off_its_site_Å": 0.12, "largest_move_of_a_host_atom_Å": 0.21, "the_cell's_moment_μB": 0, "highest_filled_orbital": {"eV": -0.11, "percent_on_the_guest": 0}, "lowest_empty_orbital": {"eV": 3.87, "percent_on_the_guest": 0}}, "-1": {"nearest_atoms_Å": {"O": [1.81, 1.83, 1.88, 2.45, 2.46]}, "guest_off_its_site_Å": 0.26, "largest_move_of_a_host_atom_Å": 0.29, "the_cell's_moment_μB": 0, "highest_filled_orbital": {"eV": 1.04, "percent_on_the_guest": 30}, "lowest_empty_orbital": {"eV": 4.03, "percent_on_the_guest": 0}}}}, "DD-RSH-CAM": {"moments_and_shares": "Hirshfeld's and Voronoi's, in our DFT code", "nearest_atoms_of_the_replaced_atom_Å": {"O": [1.78, 1.98, 1.99, 2.0, 2.01]}, "by_charge": {"+1": {"nearest_atoms_Å": {"O": [1.74, 1.78, 1.79, 1.83, 1.84]}, "guest_off_its_site_Å": 0.13, "largest_move_of_a_host_atom_Å": 0.23, "the_cell's_moment_μB": 0, "highest_filled_orbital": {"eV": -0.14, "percent_on_the_guest": 0}, "lowest_empty_orbital": {"eV": 4.87, "percent_on_the_guest": 0}}, "-1": {"nearest_atoms_Å": {"O": [1.79, 1.81, 1.83, 2.51, 2.52]}, "guest_off_its_site_Å": 0.3, "largest_move_of_a_host_atom_Å": 0.31, "the_cell's_moment_μB": 0, "highest_filled_orbital": {"eV": 1.2, "percent_on_the_guest": 34}, "lowest_empty_orbital": {"eV": 5.02, "percent_on_the_guest": 0}}}}}, "structure": {"host": {"relaxed_in": "r²SCAN", "relaxed_by": "our DFT code", "cell": {"a": 3.972, "c": 4.113}, "sites": [["Ba", "1a", 0, 0, 0], ["Ti", "1b", 0.5, 0.5, 0.4818], ["O", "1b", 0.5, 0.5, 0.0394], ["O", "2c", 0.5, 0, 0.5223]], "starting_structure": "a measured one from the Crystallography Open Database"}, "defect_in_r²SCAN": {"supercell_vectors_Å": [[-3.972, -7.944, -4.113], [3.972, -7.944, 4.113], [-7.944, 3.972, 4.113]], "the_16_nearest_atoms_from_the_guest_by_charge_Å": {"+1": [["O", 0.0, 0.0, -1.77], ["O", -1.81, 0.0, 0.18], ["O", 1.82, 0.0, 0.18], ["O", 0.0, -1.84, 0.17], ["O", 0.01, 1.85, 0.18], ["O", 0.0, 0.0, 2.31], ["Ba", 1.97, -1.98, -1.93], ["Ba", -1.97, -1.97, -1.94], ["Ba", 1.96, 1.98, -1.94], ["Ba", -1.98, 1.97, -1.94], ["Ba", 1.98, 1.96, 2.15], ["Ba", 1.97, -1.98, 2.15], ["Ba", -1.98, 1.97, 2.15], ["Ba", -1.98, -1.97, 2.15], ["Ti", -0.05, 4.01, 0.03], ["Ti", 0.01, -4.03, 0.03]], "-1": [["O", 0.1, 0.04, -1.8], ["O", -1.85, 0.04, 0.14], ["O", 0.1, -2.04, 0.13], ["O", 0.12, 2.2, 0.16], ["O", 2.37, 0.03, 0.18], ["O", 0.12, 0.04, 2.55], ["Ba", -1.86, -1.97, -1.94], ["Ba", -1.86, 2.08, -1.93], ["Ba", 2.16, -1.93, -1.89], ["Ba", -1.82, -1.93, 2.23], ["Ba", 2.12, 2.02, -1.86], ["Ba", -1.8, 2.02, 2.2], ["Ba", 2.1, -1.88, 2.17], ["Ba", 2.09, 1.98, 2.16], ["Ti", -3.86, 0.05, 0.07], ["Ti", 0.12, -3.95, 0.05]]}}}, "notes": {"on all the methods": ["By its imaginary polar vibration the perfect crystal would distort at 0 K, and these numbers are for the undistorted form.", "Charges from +1 to −1 were calculated, in a supercell of 60 atoms whose images lie 9.8 Å apart. There, at one mean-value k-point, away from Γ, VASP relaxed 42 defect structures with PBEsol, and then, with r²SCAN, the best at each charge that the defect held. A relaxation stops, often at its first step in the second functional, once it is predicted to gain under 4 meV more in the first or 8 meV in the second (16 after its first step), and that gain is counted. One that runs out of steps may have up to 50 meV left. The size correction (after Kumagai and Oba) uses a static permittivity taken as 21 to over 200 by axis. In our DFT code's perturbation theory with r²SCAN a polar vibration is imaginary, at 130i cm⁻¹, so the crystal has no static permittivity of its own, and that vibration is taken as real and very soft. Of the structures in PBEsol, 28 began from random distortions, at charges of +1, 0 and −1, and two of these came to no usable end. Where PBEsol left other forms near the best there, the lowest few were relaxed in r²SCAN too. Last, two in PBEsol began from the best structure of a nearby charge. That stage found no clearly lower state that is counted.", "Only the nearest neighbours are listed, so longer bonds may be left out.", "Every value leaves out spin–orbit coupling, which in r²SCAN hardly changes the host's gap.", "The host was relaxed with its symmetry kept. On a coarser k-mesh that both codes took, VASP's gap with the supercell's PAW files differs from our DFT code's in HSE06 by −0.095 eV (−2.9%), and in DD-RSH-CAM by −0.104 eV (−2.4%). The conduction-band bottom is set by our DFT code's gap, so depths below it from VASP's cells would change by as much against VASP's own.", "DD-RSH-CAM's share of exact exchange comes from the electronic permittivity in r²SCAN, and wasn't made self-consistent. Fitted to the screening in the random-phase approximation on r²SCAN's bands, its inverse range is 1.45 Å⁻¹.", "The search can still miss a lower structure. In 91 settled defects of a random sample, twelve further random starting structures at each charge that they held lowered the least energy at some Fermi level by over 0.1 eV in 11, in r²SCAN's first supercell. The median of those falls was 0.4 eV (17% of the gap), and the largest 1.9 eV. Counting unstable charges too, 27 of 424 states fell by over 0.1 eV. This record's values include no such further random structures.", "To scale any error here, 0.1 eV is 3% of this crystal's gap in HSE06. The tests and other runs of ours that the methods' notes cite mostly used earlier builds of the programs."], "on r²SCAN": ["Aligned by the mean electrostatic potential, HSE06's valence-band top lies 0.73 eV below r²SCAN's, and its conduction-band bottom 0.40 eV above r²SCAN's, whose gap is 2.18 eV with the supercell's settings. Unless it is said below, a deep level stays put while those edges move, so its depth changes by that edge's shift.", "With r²SCAN, VASP also relaxed the states that are stable or nearly so in a larger supercell, of 130 atoms whose images lie 12.6 Å apart, and corrected them likewise. That changed their energies by +0.06 eV at +1, +0.02 eV at 0 and +0.02 eV at −1. The results include those changes, while the structures and the relaxation that follows a capture are the first cell's. Any other charge takes the change of the nearest one that was repeated. Counting from the valence-band top, the first cell alone gave (+1/−1) at 2.55 eV.", "The level (+1/−1) takes more than one electron at once (negative U), and there the charge 0 lies 0.42 eV higher.", "At a charge of +1, it has 5 O at 1.77 to 1.86 Å, where Ti had 5 O at 1.82 to 1.99 Å. At a charge of −1, it has 3 O at 1.80 to 2.05 Å, where Ti had 5 O at 1.82 to 1.99 Å (of which 2 O are now 2.20 to 2.37 Å away).", "At a charge of −1 the defect can capture a hole from the valence-band top, which frees 2.10 eV. Of that relaxation, 0.31 eV is the correction for the cell's size, mostly for the ions' polarisation beyond it. The motion and its forces are only those within the cell. By the forces that set off that motion, the phonons' mean energy is 76 meV, and so the Huang–Rhys factor is 12. That makes the band 0.62 eV wide at half its height in the cold, and 0.66 eV at 300 K. The two states' parabolas cross 0.38 eV up, which is the classical barrier to capture without light. Any error in HSE06's gap passes into these energies. This capture is at the level (0/−1), 2.10 eV above the valence-band top and 1.20 eV below the conduction-band bottom. That isn't among the levels above, since the state at a charge of 0 misses being stable by 0.42 eV where it comes nearest. In that state, with one unpaired electron, it has 5 O at 1.76 to 2.17 Å, where Ti had 5 O at 1.82 to 1.99 Å. Stiff modes rule the phonons' mean energy, so the Huang–Rhys factor is a lower bound. The hole is taken from its band's edge, though by this method it first traps itself in this crystal, by perhaps 0.20 eV, which would lower the zero-phonon line by as much. In our tests of an earlier version of this method in GaN, emission peaks were 0.15 to 0.9 eV too low, or 4 to 26% of its gap.", "O₂ is taken as no richer than at 1000 K and 1 bar, and all else is at 0 K. With the Fermi level less than 0.88 eV above the valence-band top its energy is below zero, so it would form until it had pushed the Fermi level back.", "In such a compound of Ti, HSE06's gap may be too wide as well as too narrow, and the levels' depths err with it. The edges' error also passes into the formation energies of charged states, and of those with a shallow or localised carrier.", "The chemical potentials rest on energies at 0 K in r²SCAN, by our DFT code, of the elements, the host and any competing phases, each relaxed within its symmetry and searched for lower magnetic states in small cells. Those phases were picked from lists of known and predicted crystals by earlier calculations and learned potentials' estimates, so one may have been missed. Unmeasured cells that seem to be only the host with a little of the guest weren't counted."], "on HSE06": ["Our DFT code then relaxed the perfect cell and four of the defect's structures in HSE06, on the same lattice. The perfect cell's atoms moved by up to 0.03 Å, which gained 0.16 eV, and the defect's structures were given the same moves beforehand. The valence-band top and the gap of 3.35 eV are HSE06's by our DFT code for the crystal's own cell, whose atoms were relaxed likewise, but on a k-mesh and with its symmetry kept. That widened the gap by 0.04 eV.", "At each structure's end our DFT code searched for a lower electronic state, with the net spin free. The atoms were held in that search, so it can miss a state that is lower only once they have moved. For the states that count it found none more than 0.03 eV lower.", "With r²SCAN, VASP also relaxed the states that are stable or nearly so in a larger supercell, of 130 atoms whose images lie 12.6 Å apart, and corrected them likewise. That changed their energies by +0.06 eV at +1, +0.02 eV at 0 and +0.02 eV at −1. HSE06 wasn't run in that cell, and its energies at those charges are given the same changes. Any other charge takes the change of the nearest one that was repeated.", "As the Fermi level rises through the gap, the defect's charge goes from +1 to −1. (+1/−1) lies 2.46 eV above the valence-band top and 0.89 eV below the conduction-band bottom. It takes more than one electron at once (negative U), and there the charge 0 lies 0.54 eV higher.", "Counting from the valence-band top, the study from r²SCAN's energies, in HSE06's gap of 3.31 eV on r²SCAN's structure, has (+1/−1) at 2.53 eV.", "At a charge of +1, it has 5 O at 1.75 to 1.85 Å, where Ti had 5 O at 1.77 to 2.00 Å. At a charge of −1, it has 3 O at 1.81 to 1.88 Å, where Ti had 5 O at 1.77 to 2.00 Å (of which 2 O are now 2.46 Å away), and lies 0.3 Å off the site.", "The defect's own relaxation in HSE06 gained 0.11 eV at +1, 0.16 eV at 0 and 0.17 eV at −1.", "In such a compound of Ti, HSE06's gap may be too wide as well as too narrow, and the levels' depths err with it."], "on DD-RSH-CAM": ["Our DFT code then relaxed the perfect cell and four of the defect's structures in DD-RSH-CAM, on the same lattice. The perfect cell's atoms moved by up to 0.04 Å, which gained 0.24 eV, and the defect's structures were given the same moves beforehand. The valence-band top and the gap of 4.31 eV are DD-RSH-CAM's by our DFT code for the crystal's own cell, whose atoms were relaxed likewise, but on a k-mesh and with its symmetry kept. That widened the gap by 0.05 eV. DD-RSH-CAM's share of exact exchange falls from 100% at short range to 18% at long range, which is the inverse of the crystal's electronic permittivity, and is half way between at 0.3 Å. Where a band edge is made of d levels whose shell isn't full, DD-RSH-CAM's gap can be far too wide: by 1 to 3 eV in the monoxides from MnO to NiO (Liu et al., 2020, J. Phys.: Condens. Matter 32, 015502). In our tests it is 0.7 eV too wide in TiO₂, whose shell is empty, and in LiCoO₂, whose cobalt has no moment, it is 6.5 eV where HSE06 gives 4.2.", "At each structure's end our DFT code searched for a lower electronic state, with the net spin free. The atoms were held in that search, so it can miss a state that is lower only once they have moved. For the states that count it found none more than 0.03 eV lower.", "With r²SCAN, VASP also relaxed the states that are stable or nearly so in a larger supercell, of 130 atoms whose images lie 12.6 Å apart, and corrected them likewise. That changed their energies by +0.06 eV at +1, +0.02 eV at 0 and +0.02 eV at −1. DD-RSH-CAM wasn't run in that cell, and its energies at those charges are given the same changes. Any other charge takes the change of the nearest one that was repeated.", "As the Fermi level rises through the gap, the defect's charge goes from +1 to −1. (+1/−1) lies 2.98 eV above the valence-band top and 1.33 eV below the conduction-band bottom. It takes more than one electron at once (negative U), and there the charge 0 lies 0.60 eV higher.", "Counting from the valence-band top, the study from r²SCAN's energies, in HSE06's gap of 3.3 eV, has (+1/−1) at 2.53 eV. That puts (+1/−1) 0.78 eV below HSE06's conduction-band bottom.", "At a charge of +1, it has 5 O at 1.74 to 1.84 Å, where Ti had 5 O at 1.76 to 2.01 Å. At a charge of −1, it has 3 O at 1.79 to 1.83 Å, where Ti had 5 O at 1.76 to 2.01 Å (of which 2 O are now 2.52 Å away), and lies 0.3 Å off the site.", "The defect's own relaxation in DD-RSH-CAM gained 0.19 eV at +1, 0.35 eV at 0 and 0.28 eV at −1."]}, "run_times": ["HSE06 single point, with a search for lower states, in our DFT code (60 atoms): 219 s on 8 vCPUs (AMD EPYC).", "HSE06 relaxation, with a search for lower states, in our DFT code, 5 runs (60 atoms): 163 to 2,216 s each on 8 vCPUs (AMD EPYC, Intel Xeon).", "HSE06 band edges of the host in our DFT code (5 atoms): 8 s on 16 vCPUs (AMD EPYC).", "HSE06 relaxation of the host's own cell in our DFT code (5 atoms): 14 s on 8 vCPUs (AMD EPYC).", "HSE06 band edges of the host in our DFT code (5 atoms): 40 s on 8 vCPUs (Intel Xeon).", "DD-RSH-CAM single point, with a search for lower states, in our DFT code (60 atoms): 339 s on 8 vCPUs (AMD EPYC).", "DD-RSH-CAM relaxation, with a search for lower states, in our DFT code, 5 runs (60 atoms): 299 to 3,290 s each on 8 vCPUs (AMD EPYC, Intel Xeon).", "DD-RSH-CAM band edges of the host in our DFT code (5 atoms): 9 s on 16 vCPUs (AMD EPYC).", "DD-RSH-CAM relaxation of the host's own cell in our DFT code (5 atoms): 21 s on 8 vCPUs (AMD EPYC).", "DD-RSH-CAM band edges of the host in our DFT code (5 atoms): 21 s on 8 vCPUs (AMD EPYC).", "HSE06 single point of a reference in our DFT code, 2 runs (2 atoms): 37 to 57 s each on 8 vCPUs (AMD EPYC).", "r²SCAN single point, with a search for lower states, in our DFT code, 3 runs (60 atoms): 29 to 38 s each on 8 vCPUs (AMD EPYC).", "r²SCAN single point of a reference in our DFT code, 2 runs (2 atoms): 6 s each on 8 vCPUs (AMD EPYC)."]}